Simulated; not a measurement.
{"formula": "YSc3Cu4", "space_group": "P4/mmm", "property": "orbital make-up of the electronic states", "method": {"name": "r²SCAN, with Löwdin's projections of the states", "program": "our DFT code", "known_error": "In our tests on 61 crystals, our DFT code and VASP agreed within 0.05 eV on a centre and 1 point on a share nine times in ten, but another choice of orbitals often changes a share by 10 to 60% of itself, and typically moves a centre by 0.1 eV, or by 0.3 for an early metal's d and 0.7 for a metal's p."}, "notes": ["Our DFT code projects the states on free atoms' orbitals, made orthogonal by Löwdin's method, and our own script averages over energy, so counts and shares are approximate.", "A shell's centre is the mean energy of the middle 80% of its filled states, over all its element's atoms, and its marks are the means around their 10% and 90% points. Its count includes its share of the bonds, so a formally empty shell has one too.", "Energies are from the Fermi level, and states are counted down to −12 eV, or −17 for Y 4d and Sc 3d. A shell may have gaps between its marks, so its centre is a mean and needn't be a level. Weight in a distant band can pull a mark far out, and the centre too.", "Densities of states are of both spins, and are converged to about 5%, except beside narrow peaks and in dips. Those at the Fermi level are averaged over about 0.1 eV, so beside a steep edge they take in its tail.", "The rest of the states lies in shells that aren't named, such as most elements' outer s, or in no orbital, as between the atoms. Most metals' empty p shells aren't projected on, so their neighbours' counts and shares take in part of that weight.", "The d shells of Y and Sc are wide enough to take in part of the neighbours' states, so their weight in the filled states and at the Fermi level can be too high."], "structure": {"cell": {"a": 4.659, "c": 6.597}, "sites": [["Y", "1a", 0, 0, 0], ["Sc", "1b", 0, 0, 0.5], ["Sc", "1c", 0.5, 0.5, 0], ["Sc", "1d", 0.5, 0.5, 0.5], ["Cu", "4i", 0, 0.5, 0.2701]], "relaxed_in": "r²SCAN", "starting_structure": "a calculated one from the Alexandria database"}, "values": {"filled_shells": {"Y 4d": {"electrons_per_atom": 2.5, "centre_eV": -2.09, "lower_mark_eV": -4.2, "upper_mark_eV": -0.3}, "Sc 3d": {"electrons_per_atom": 1.9, "centre_eV": -1.83, "lower_mark_eV": -4.0, "upper_mark_eV": -0.2}, "Cu 3d": {"electrons_per_atom": 9.7, "centre_eV": -3.3, "lower_mark_eV": -3.8, "upper_mark_eV": -2.7}}, "states_at_the_fermi_level_per_eV_per_atom": 0.6, "mean_states_per_eV_per_atom_in_ranges_from_the_fermi_level": {"−1.5 to 0 eV": 0.59, "−0.3 to 0 eV": 0.64, "0 to 0.3 eV": 0.59, "0 to 1.5 eV": 0.83}, "shares_at_the_fermi_level_percent": {"Sc 3d": 49, "Y 4d": 14, "Cu 3d": 8, "the rest": 29}, "states_at_the_fermi_level_per_eV_per_atom_of_its_element": {"Y 4d": 0.68, "Sc 3d": 0.78, "Cu 3d": 0.095}}, "ground_state": {"method": "r²SCAN", "program": "our DFT code", "energy_above_hull_meV_per_atom": 20, "magnetic_order": "none"}, "repeats": [{"of": "the analysis of the shells", "report": ["Our own script projected VASP's r²SCAN states of our DFT code's structure on free atoms' orbitals, made orthogonal by Löwdin's method, so counts and shares are approximate.", "Filled states per atom, of the shells that this analysis covers, with their centre, and in brackets their mean energies around the 10% and the 90% mark: Y 4d, 2.5 electrons at −2.09 eV (−4.24 to −0.32); Sc 3d, 1.9 electrons at −1.83 eV (−4.04 to −0.24); Cu 3d, 9.7 electrons at −3.31 eV (−3.79 to −2.75).", "Energies are from the Fermi level, and states are counted down to −12 eV, or −17 for Y 4d and Sc 3d. A shell may have gaps between its marks, and a little weight in a distant band can pull either one far out. The d shells of Y and Sc are wide enough to take in part of their neighbours' states, so their counts can be too high."]}, {"of": "the analysis of the Fermi level", "report": ["Our own script projected VASP's r²SCAN states of our DFT code's structure on free atoms' orbitals, made orthogonal by Löwdin's method, so counts and shares are approximate.", "States at the Fermi level, per eV and per atom of each element: Y 4d 0.705, Sc 3d 0.808 and Cu 3d 0.097. So the states there are 14% Y 4d, 49% Sc 3d, 8% Cu 3d and 29% in other orbitals. The d shells of Y and Sc are wide enough to take in part of their neighbours' states, so their shares can be too high.", "All the states, of both spins, per eV and atom: 0.617 at the Fermi level. Below it they average 0.638 over 0.3 eV and 0.593 over 1.5 eV, and above it 0.584 and 0.835.", "Within 1.5 eV of the Fermi level, and averaged over about 0.1 eV, that density is highest (1.78) at +0.65 eV, and stays above half of that from +0.43 to +0.88 eV. It is lowest (0.12) at +1.10 eV."]}], "notes_on_the_results": {"notes": ["Within 1.5 eV of the Fermi level the density of states, per eV and atom and averaged over about 0.1 eV, is highest (1.78) at +0.65 eV. It stays above half of that from +0.43 to +0.88 eV. Within 1.5 eV of the Fermi level it is lowest (0.12) at +1.10 eV."]}, "run_times": {"this_property": ["Our DFT code, r²SCAN single point with density of states (8 atoms, 384 k-points, 1,960-point k-mesh for the density of states): 15 s on 16 vCPUs (AMD EPYC)."]}}